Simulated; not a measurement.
{"property": "hyperfine couplings of a paramagnetic defect, as ESR and ENDOR would see them", "host": "α-Al₂O₃", "formula": "Al2O3", "defect": "Bi on a site of Al", "symbol": "Bi_Al", "charge": 1, "spin_S": "1/2", "method": "Every coupling is calculated by DFT, and not measured, in the plane-wave PAW program VASP 6.6.1 (a patched build), with the tensors as in Szász, Hornos, Marsman and Gali (Phys. Rev. B 88, 075202). Each is under its method's name: the screened hybrid HSE06; DD-PBE0, an unscreened hybrid with a share of 1/ε∞ = 0.322 of exact exchange (with ε∞ from r²SCAN in our DFT code); the meta-GGA r²SCAN; or the GGA PBEsol. With less exact exchange a trapped carrier tends to spread further. The cell has 190 sites, on r²SCAN's lattice from our DFT code, with the Γ point alone, a cutoff of 400 eV and the PAW files Al_GW, Bi_d and O. The starting structure and the spin came from an earlier search over sites, shapes and spins, in r²SCAN and HSE06 in our DFT code. HSE06 relaxed it at that spin, aiming at forces under 0.05 eV/Å. Each method was then made self-consistent at that one structure and spin, from HSE06's orbitals. The contact term includes VASP's perturbative term for the core's polarisation at O, which VASP finds with a GGA's potential in every method. It leaves out the frozen core's polarisation at Al and Bi. No quadrupole coupling is given for Bi, as the field gradient there depends too much on the PAW file or on spin–orbit coupling. The calculation is scalar-relativistic, with no spin–orbit coupling, and so has no g shift and no orbital term. It has no vibrations either. Nuclear spins, moments and abundances are from EasySpin's table, after Stone (IAEA INDC(NDS)-0658 and 0650).", "lab_check": "For nuclei other than transition-metal guests' own, the method passed its check against 73 measured couplings of 45 centres: HSE06's median error in a coupling's size was 7%, with 65 within 30%. DD-PBE0's was 7%, r²SCAN's 10% and PBEsol's 19%. HSE06's median error in 16 measured quadrupole couplings' sizes was 8%, and 58 of 71 centres had the point group of their source's model. Signs weren't checked, and many of the measured values were read from abstracts or from others' tables. Another 8 measured centres have no finished calculation.", "known_error": "In tests in HSE06 on a few centres, the largest coupling of the atom with the most spin changed by up to 7% in a cell twice as large (5 centres, in SiC, AlN, Si₃N₄ and HfO₂), by up to 3% with a higher cutoff and finer grids (9 centres), and by under 1% when relaxed further (10). In the first two of those tests, weaker couplings changed by up to 11% and 6%. All of those were at the Γ point. For five more centres in smaller cells of InGaZnO₄, In₂O₃ and ZnO, three of them at a mean-value point, the higher cutoff and finer grids changed none by over 4%. In narrower gaps the spin reaches further, and the errors are larger: for Se⁺ in Si, in PBEsol, 512 sites on a mesh changed the nearest Si's coupling by about 20%, and a weaker one by over a factor of two. Each PAW file was tested on a few small radicals or free ions, against all-electron X2C in PySCF in the same functional, with the coupling's operator by our own code. Each isotope below has VASP's error in a for the worst test with s-like spin, and for the worst with pure p or d spin, whose a comes from polarisation alone, where there was such a test. Those errors are percentages of the all-electron HSE06 value, and a positive one lies on the side away from zero. With p or d spin, much of r²SCAN's and PBEsol's difference from HSE06 in a is this error in the core's treatment, so b and the atoms' spins compare the functionals more fairly. The field gradients weren't tested in that way. Quadrupole couplings of B, Zn, Ga, Ge and In may be somewhat off. Searching 47 defects again, with three times the random moves, found a state that was over 0.1 eV lower at 5 of their 154 stable charges (3%), all in oxides.", "definitions": "Couplings are for H = S·A·I, with the state's whole spin S, and include the sign of the isotope's magnetic moment. The isotropic part a is the contact term. The axial part b is half of the dipolar principal value of largest size, so an axial tensor has a + 2b along its axis and a − b across it. At g = 2, 28.0 MHz splits a line by 1 mT. Vzz is the electric field gradient's principal value of largest size, and η is |Vxx − Vyy|/|Vzz|. In the methods other than HSE06, b and Vzz are from the principal values whose axes lie nearest to HSE06's. An atom's spin is the net spin, in electrons, of all the space that is nearer to it than to any other atom, so a vacancy's is shared among its neighbours. The parts by angular momentum are those within its PAW sphere, which misses much of a diffuse orbital and can take in some of a neighbour's. Places are in Å from the defect's middle. They and the axes are in the Cartesian frame of the primitive cell below. A small v is a vacancy.", "notes": ["The quadrupole coupling of Al may be somewhat too small, through its PAW file."], "structure_in_HSE06": {"in_words": "One Bi lies on a 6-fold site of Al, with 6 O at 2.08 to 2.22 Å.", "atoms_as_element_x_y_z_spin": ["Bi 0.00 0.00 0.00 0.25", "O 1.97 -0.10 0.65 0.17", "O -0.90 1.76 0.65 0.17", "O -1.07 -1.66 0.65 0.17", "O 0.71 1.35 -1.61 0.06", "O 0.81 -1.29 -1.61 0.06", "O -1.52 -0.06 -1.61 0.06"]}, "spin_on_all_atoms_by_element": {"HSE06": {"Al": -0.01, "Bi": 0.25, "O": 0.76}, "DD-PBE0": {"Al": -0.01, "Bi": 0.25, "O": 0.75}, "r²SCAN": {"Al": -0.01, "Bi": 0.24, "O": 0.77}, "PBEsol": {"Al": 0.0, "Bi": 0.23, "O": 0.77}}, "isotopes": {"²⁰⁹Bi": {"I": "9/2", "γ/2π_MHz/T": 6.962, "Q_barn": -0.516, "natural_abundance_percent": 100.0, "tests_on_radicals": {"with s-like spin": {"all_electron_a_in_HSE06_MHz": 4787, "VASP's_error_percent": {"HSE06": 11, "r²SCAN": 16, "PBEsol": 15}}, "with pure p spin": {"all_electron_a_in_HSE06_MHz": -1416, "VASP's_error_percent": {"HSE06": 11, "r²SCAN": 11, "PBEsol": 9}}, "VASP's_error_in_b_in_HSE06_percent": 3}}, "¹⁷O": {"I": "5/2", "γ/2π_MHz/T": -5.774, "Q_barn": -0.0256, "natural_abundance_percent": 0.038, "tests_on_radicals": {"with s-like spin": {"all_electron_a_in_HSE06_MHz": -275, "VASP's_error_percent": {"HSE06": 3, "r²SCAN": 15, "PBEsol": 6}}, "with pure p spin": {"all_electron_a_in_HSE06_MHz": -58.8, "VASP's_error_percent": {"HSE06": 5, "r²SCAN": 69, "PBEsol": 19}}, "VASP's_error_in_b_in_HSE06_percent": 2}}, "²⁷Al": {"I": "5/2", "γ/2π_MHz/T": 11.103, "Q_barn": 0.1466, "natural_abundance_percent": 100.0, "tests_on_radicals": {"with s-like spin": {"all_electron_a_in_HSE06_MHz": 640, "VASP's_error_percent": {"HSE06": -1, "r²SCAN": -5, "PBEsol": 0}}, "with pure p spin": {"all_electron_a_in_HSE06_MHz": -118, "VASP's_error_percent": {"HSE06": 4, "r²SCAN": 11, "PBEsol": -4}}, "VASP's_error_in_b_in_HSE06_percent": 0}}}, "about_the_shells": "No symmetry was imposed on the runs. The approximate point group has those of the crystal's operations that keep the nearby atoms within 0.07 Å (0.2 Å in a flexible network, if its bonds match), and the main spins and their couplings within 15%, in HSE06 or on a mesh if one was run. Spins and tensors are averaged over it, since the supercell and its k-point often have less symmetry than the defect. Where they split like nuclei by more than that, the group found is too low. A shell is the nuclei of one element that lie about as far from the defect's middle and whose principal values match within about 5% of the largest, by symmetry or by chance. Its values are their mean, and its place, neighbours and axis are those of one of them. Only the defect's own atoms, those with the most spin and the most strongly coupled are given, and none that lies nearly as close to the defect's image in the next cell. The values are for one frozen structure, whose spin can be gathered on fewer atoms than ESR finds. A real centre that hops or tunnels between like distortions shows their average, and one on another of the host's sites may differ.", "approximate_point_group": "C3", "shells": [{"nucleus": "²⁰⁹Bi", "count": 1, "role": "the defect's own and the one with the most spin in HSE06", "place_Å": "0.00 0.00 0.00", "neighbours": "6 O at 2.08 to 2.22 Å", "spin_on_each_atom": {"HSE06": 0.247, "DD-PBE0": 0.252, "r²SCAN": 0.238, "PBEsol": 0.226}, "spin_in_its_sphere_in_HSE06": {"s": 0.262, "p": -0.033}, "isotropic_a_MHz": {"HSE06": 30483, "DD-PBE0": 31509, "r²SCAN": 29891, "PBEsol": 26581}, "axial_b_MHz": {"HSE06": 39.0, "DD-PBE0": 43.6, "r²SCAN": 35.0, "PBEsol": 23.0}, "principal_values_in_HSE06_MHz": [30561, 30444, 30444]}, {"nucleus": "¹⁷O", "count": 3, "place_Å": "-0.90 1.76 0.65", "from_the_nearest_atom_with_the_most_spin_Å": 2.08, "neighbours": "3 Al at 1.84 to 1.98 Å and 1 Bi at 2.08 Å", "spin_on_each_atom": {"HSE06": 0.174, "DD-PBE0": 0.176, "r²SCAN": 0.171, "PBEsol": 0.165}, "spin_in_its_sphere_in_HSE06": {"s": 0.009, "p": 0.156}, "isotropic_a_MHz": {"HSE06": -72.1, "DD-PBE0": -77.7, "r²SCAN": -75.5, "PBEsol": -54.9}, "core's_part_of_a_in_HSE06_MHz": 26.2, "axial_b_MHz": {"HSE06": -32.0, "DD-PBE0": -32.7, "r²SCAN": -31.3, "PBEsol": -28.8}, "principal_values_in_HSE06_MHz": [-136, -40.2, -40.1], "axis_of_b_in_HSE06": "-0.43 0.89 0.13", "quadrupole_coupling_eQVzz/h_MHz": {"HSE06": 2.74, "DD-PBE0": 2.76, "r²SCAN": 2.6, "PBEsol": 2.51}, "η_in_HSE06": 0.9}, {"nucleus": "¹⁷O", "count": 3, "place_Å": "-1.52 -0.06 -1.61", "from_the_nearest_atom_with_the_most_spin_Å": 2.22, "neighbours": "3 Al at 1.87 to 2.01 Å and 1 Bi at 2.22 Å", "spin_on_each_atom": {"HSE06": 0.058, "DD-PBE0": 0.056, "r²SCAN": 0.059, "PBEsol": 0.061}, "spin_in_its_sphere_in_HSE06": {"s": 0.003, "p": 0.05}, "isotropic_a_MHz": {"HSE06": -19.7, "DD-PBE0": -20.9, "r²SCAN": -21.5, "PBEsol": -16.1}, "core's_part_of_a_in_HSE06_MHz": 8.37, "axial_b_MHz": {"HSE06": -10.5, "DD-PBE0": -10.4, "r²SCAN": -10.6, "PBEsol": -10.4}, "principal_values_in_HSE06_MHz": [-40.7, -9.33, -9.2], "axis_of_b_in_HSE06": "0.53 0.19 0.83", "quadrupole_coupling_eQVzz/h_MHz": {"HSE06": 2.39, "DD-PBE0": 2.41, "r²SCAN": 2.26, "PBEsol": 2.19}, "η_in_HSE06": 0.64}, {"nucleus": "¹⁷O", "count": 3, "place_Å": "3.90 -1.42 0.60", "from_the_nearest_atom_with_the_most_spin_Å": 4.2, "neighbours": "4 Al at 1.83 to 2.00 Å", "spin_on_each_atom": {"HSE06": 0.011, "DD-PBE0": 0.01, "r²SCAN": 0.013, "PBEsol": 0.014}, "spin_in_its_sphere_in_HSE06": {"s": 0.001, "p": 0.009}, "isotropic_a_MHz": {"HSE06": -5.55, "DD-PBE0": -5.53, "r²SCAN": -6.46, "PBEsol": -5.71}, "core's_part_of_a_in_HSE06_MHz": 1.47, "axial_b_MHz": {"HSE06": -1.98, "DD-PBE0": -1.87, "r²SCAN": -2.29, "PBEsol": -2.41}, "principal_values_in_HSE06_MHz": [-9.52, -3.61, -3.54], "axis_of_b_in_HSE06": "0.75 -0.63 -0.19", "quadrupole_coupling_eQVzz/h_MHz": {"HSE06": -2.1, "DD-PBE0": -2.12, "r²SCAN": -2.01, "PBEsol": -1.95}, "η_in_HSE06": 0.98}, {"nucleus": "²⁷Al", "count": 3, "place_Å": "-2.48 1.41 1.51", "from_the_nearest_atom_with_the_most_spin_Å": 3.23, "neighbours": "6 O at 1.84 to 1.98 Å", "spin_on_each_atom": {"HSE06": 0.0, "DD-PBE0": -0.001, "r²SCAN": -0.001, "PBEsol": 0.0}, "spin_in_its_sphere_in_HSE06": {"s": -0.001, "p": -0.001}, "isotropic_a_MHz": {"HSE06": -4.92, "DD-PBE0": -5.19, "r²SCAN": -4.83, "PBEsol": -3.99}, "axial_b_MHz": {"HSE06": 0.42, "DD-PBE0": 0.42, "r²SCAN": 0.39, "PBEsol": 0.43}, "principal_values_in_HSE06_MHz": [-5.66, -5.03, -4.07], "axis_of_b_in_HSE06": "0.86 0.18 -0.48", "quadrupole_coupling_eQVzz/h_MHz": {"HSE06": 3.21, "DD-PBE0": 3.24, "r²SCAN": 3.1, "PBEsol": 3.12}, "η_in_HSE06": 0.69}, {"nucleus": "²⁷Al", "count": 3, "place_Å": "-0.01 2.87 -0.74", "from_the_nearest_atom_with_the_most_spin_Å": 2.96, "neighbours": "6 O at 1.80 to 1.98 Å", "spin_on_each_atom": {"HSE06": -0.002, "DD-PBE0": -0.002, "r²SCAN": -0.002, "PBEsol": -0.001}, "spin_in_its_sphere_in_HSE06": {"s": -0.001, "p": -0.001}, "isotropic_a_MHz": {"HSE06": -4.53, "DD-PBE0": -4.67, "r²SCAN": -4.54, "PBEsol": -4.28}, "axial_b_MHz": {"HSE06": 0.31, "DD-PBE0": 0.32, "r²SCAN": 0.3, "PBEsol": 0.29}, "principal_values_in_HSE06_MHz": [-5.04, -4.65, -3.9], "axis_of_b_in_HSE06": "0.10 0.89 -0.44", "quadrupole_coupling_eQVzz/h_MHz": {"HSE06": -3.67, "DD-PBE0": -3.71, "r²SCAN": -3.52, "PBEsol": -3.54}, "η_in_HSE06": 0.32}, {"nucleus": "²⁷Al", "count": 3, "place_Å": "-0.02 2.81 1.97", "from_the_nearest_atom_with_the_most_spin_Å": 3.43, "neighbours": "6 O at 1.82 to 2.00 Å", "spin_on_each_atom": {"HSE06": -0.001, "DD-PBE0": -0.001, "r²SCAN": -0.001, "PBEsol": 0.0}, "spin_in_its_sphere_in_HSE06": {"p": -0.001}, "isotropic_a_MHz": {"HSE06": -4.1, "DD-PBE0": -4.3, "r²SCAN": -4.02, "PBEsol": -3.37}, "axial_b_MHz": {"HSE06": 0.47, "DD-PBE0": 0.47, "r²SCAN": 0.43, "PBEsol": 0.45}, "principal_values_in_HSE06_MHz": [-4.74, -4.4, -3.17], "axis_of_b_in_HSE06": "0.39 0.63 0.67", "quadrupole_coupling_eQVzz/h_MHz": {"HSE06": -4.66, "DD-PBE0": -4.7, "r²SCAN": -4.51, "PBEsol": -4.53}, "η_in_HSE06": 0.52}, {"nucleus": "²⁷Al", "count": 1, "place_Å": "0.00 0.00 -2.93", "from_the_nearest_atom_with_the_most_spin_Å": 2.93, "neighbours": "6 O at 1.84 to 2.01 Å", "spin_on_each_atom": {"HSE06": -0.001, "DD-PBE0": -0.001, "r²SCAN": -0.001, "PBEsol": -0.001}, "spin_in_its_sphere_in_HSE06": {"p": -0.001}, "isotropic_a_MHz": {"HSE06": -3.28, "DD-PBE0": -3.27, "r²SCAN": -3.49, "PBEsol": -3.33}, "axial_b_MHz": {"HSE06": 0.31, "DD-PBE0": 0.32, "r²SCAN": 0.29, "PBEsol": 0.27}, "principal_values_in_HSE06_MHz": [-3.58, -3.58, -2.66], "axis_of_b_in_HSE06": "0.00 0.00 1.00", "quadrupole_coupling_eQVzz/h_MHz": {"HSE06": 3.99, "DD-PBE0": 4.05, "r²SCAN": 3.79, "PBEsol": 3.78}, "η_in_HSE06": 0.0}], "agreement_between_methods": {"about": "Each is against HSE06. The overlap is 1 − Σ|s − s′|/Σ(|s| + |s′|) over all atoms, and is 1 where their spins are the same. The counts and the mean are over the shells above that have a principal value of 5 MHz or more in HSE06, and the mean is of the changes' sizes, in the principal value whose axis lies nearest to that of HSE06's largest.", "DD-PBE0": {"overlap_of_the_atoms'_spins": 0.99, "shells_with_the_same_sign_of_a": "6 of 6", "same_strongest_shell": true, "mean_change_in_the_largest_principal_value_percent": 4}, "r²SCAN": {"overlap_of_the_atoms'_spins": 0.98, "shells_with_the_same_sign_of_a": "6 of 6", "same_strongest_shell": true, "mean_change_in_the_largest_principal_value_percent": 4}, "PBEsol": {"overlap_of_the_atoms'_spins": 0.95, "shells_with_the_same_sign_of_a": "6 of 6", "same_strongest_shell": true, "mean_change_in_the_largest_principal_value_percent": 12}}, "host_crystal": {"space_group": "R-3c", "primitive_cell_Å": ["-4.7596 0.0000 0.0000", "2.3798 -4.1219 0.0000", "-2.3798 1.3740 4.3321"], "supercell_matrix": [[-2, -3, -1], [0, 2, -1], [3, 0, -1]], "nearest_image_Å": 12.7}, "run_times": ["a rough start in PBEsol or PBEsol+U, an HSE06 relaxation, and the couplings in HSE06 and then in the three other methods, in VASP (190 atoms): 2,464 s on 16 vCPUs (Intel Xeon)."]}